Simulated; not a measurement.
{"formula": "RhCuGe", "space_group": "P4/nmm", "property": "optical response and colour of a metal", "method": {"name": "r²SCAN", "program": "dft", "known_error": "In our tests on 21 metals, its reflectance near 633 nm missed the measured one by 4 percentage points in the median, but by 19 to 28 in copper, TiN and AuAl₂, and in an earlier test by 38 in VN."}, "notes": ["The spectrum is that of independent particles, without local fields or spin–orbit coupling. The free electrons' damping isn't calculated, but taken as 0.1 eV. The transitions between bands are smeared by 0.1 eV, and their lifetimes, which would smooth peaks and dips, are left out.", "A reflectance is a flat surface's at normal incidence, and the colour is that of its mirror reflection in daylight. They and ε are means over polarisations. The film is free-standing and has that mean ε, and the sunlight is AM1.5G. The sphere is far smaller than the wavelength, and a value for a range is a mean over photon energy.", "r²SCAN puts the filled d bands of Cu too high, so any transitions from them begin too low, in a true metal by some tenths of an eV.", "The lowest plasmon is taken as the first energy at which ε₁ rises through zero with an ε₂ under 2, or under 5 if that zero is sharp. The strongest peak of energy loss can lie far higher. Over 8 eV ε₁ often grazes zero, so the plasmon can be many eV wide, and another zero could have counted. Its energy hasn't been tested against measurement."], "values": {"unscreened_plasma_energy_of_free_electrons_eV": 4.02, "least_unscreened_plasma_energy_over_polarisations_eV": 3.31, "polarisation_of_plasmon_and_onset": "across c", "lowest_plasmon_eV": 18.34, "interband_onset_eV": null, "reflectance_percent": {"450 nm": 55, "550 nm": 61, "633 nm": 58, "650 nm": 58}, "permittivity_at_633_nm": {"ε1": 5.7, "ε2": 28}, "interband_ε2": {"0.5 eV": 15, "0.75 eV": 22, "1 eV": 22, "1.25 eV": 24, "1.5 eV": 26, "2 eV": 28, "3 eV": 12, "5 eV": 8.6}, "colour_CIELAB": {"L*": 82, "a*": -3, "b*": 4, "C*": 5}, "sunlight_absorbed_by_an_opaque_piece_percent": 44, "daylight_through_a_10_nm_film_percent": 15, "width_of_hyperbolic_range_eV": 0.0, "absorption_of_a_small_sphere_in_water_um2_per_um3": {"400 to 700 nm": 14, "700 to 1350 nm": 3.9}, "mean_interband_ε2_from_800_to_2500_nm": 22}, "structure": {"origin_choice": 2, "cell": {"a": 3.569, "c": 6.331}, "sites": [["Rh", "2c", 0.25, 0.25, 0.3461], ["Cu", "2a", 0.75, 0.25, 0], ["Ge", "2c", 0.25, 0.25, 0.7251]], "relaxed_in": "r²SCAN", "starting_structure": "a calculated one from the Alexandria database"}, "ground_state": {"method": "r²SCAN", "program": "dft", "energy_above_hull_meV_per_atom": 55, "magnetic_order": "none"}, "notes_on_the_results": {"notes": ["The free electrons' plasma energy is 4.02 eV (4.3 across c and 3.3 along c). The plasmon is given for light polarised across c, where the crystal conducts best. That polarisation's ε₁ first rises through zero at 0.84 eV, but with an ε₂ of 22 that is too damped to count as a plasmon. The lowest zero that is sharp, or has little loss, is the plasmon at 18.34 eV.", "Up to 8 eV, the mean ε₂ of the transitions between bands has local peaks of 31 at 1.8 eV and 9.9 at 5.9 eV. For light polarised across c, the ε₂ of the transitions between bands is already over 1 at 0.3 eV, the lowest energy that is looked at, so no onset is given. A clear window, in which it stays under 1 just above the plasmon, is looked for only where the plasmon lies under 5 eV.", "At 633 nm, by axis, ε is 12 + 30i across c and −5.9 + 26i along c. Depending on the polarisation, it reflects 56% across c and 62% along c, a contrast of 7 points by the unrounded values.", "The absorption of a small sphere of it in water has no strong, clear peak between 0.5 and 5 eV, but rises to 44 μm² per μm³ by 5 eV. The sphere's plasmon needs ε₁ near −3.5 and a small ε₂.", "From 3.10 eV to 4.12 eV, ε₁ is negative for one polarisation and positive for another, and that is the widest of several such stretches. But to count as hyperbolic it has to be larger in size than ε₂ in both, and no such range is 0.05 eV wide. Within that stretch it comes nearest at 3.26 eV, where ε is −3.1 + 11i across c and 2.3 + 7.7i along c."]}, "run_times": {"this_property": ["r²SCAN single point with independent-particle optics (6 atoms, 720 k-points, 180-point k-mesh for the optics, 87 bands, k·p interpolation between the k-points): 55 s on 4 vCPUs (AMD EPYC)."]}}